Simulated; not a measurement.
{"series": "dissociative adsorption, as the crystal changes (reaction: SiH₃Cl(g) → SiH₂Cl* + H*; face: (001)-2×1; cover of the other sites: none; site: neighbouring atoms of two dimers in one row)", "what_changes": "the crystal", "about": "These values are gathered from the members' own records, and the series may have further members that aren't given here. A pair of members is compared in the methods that have both. The methods disagree on it if two put it in opposite orders, each by more than any stated margin, and it's otherwise too close to tell if one is within that margin. Signs are counted likewise. A percentage is null where the mean size is within the margin. Agreement between methods doesn't show that they're right.", "quantities": [{"quantity": "the barrier from the lowest earlier minimum on the surface to the saddle, in eV", "methods_and_checks": ["Plane-wave PAW DFT on slabs in the DFT code, with no zero-point terms. A learned potential proposed the structures, r²SCAN+rVV10 converged them, and any other method is a single point on those. This sort of step missed our check against measurements. Against 3 measured activation energies of hydrides' and HCl's sticking on Si(001) and Ge(001), with zero-point terms added and the lowest of our mechanisms for each, r²SCAN+rVV10 was off by 0.33 eV on average (98% of their mean size), and too low in each. On the same structures the error was 0.26 eV (77%) in HSE06-D3(BJ), 0.21 eV (62%) in rev-vdW-DF2, 0.19 eV (57%) in RPBE. An apparent activation energy of sticking is only a rough measure of the saddle's energy from the gas. RPBE has no dispersion term, so can put a state that dispersion binds, as it does a large adsorbed molecule, far too high. The methods' agreement is therefore also counted without it."], "members": [{"member": "Ge, at neighbouring atoms of two dimers in one row (bare Ge and bare Ge)", "r²SCAN+rVV10": 0.48, "HSE06-D3(BJ)": 0.61, "rev-vdW-DF2": 0.51, "RPBE": 0.36}, {"member": "Si, at neighbouring atoms of two dimers in one row (bare Si and bare Si)", "note": "Its own record lists a doubt.", "r²SCAN+rVV10": 0.36, "HSE06-D3(BJ)": 0.39, "rev-vdW-DF2": 0.31, "RPBE": 0.46}], "agreement": {"margin": 0.03, "all methods but RPBE": {"on_each_member's_sign": {"agree": 2, "disagree": 0}, "on_each_pair's_order": {"agree": 1, "disagree": 0}}, "all methods": {"on_each_member's_sign": {"agree": 2, "disagree": 0}, "on_each_pair's_order": {"agree": 0, "disagree": 1}}, "HSE06-D3(BJ) against r²SCAN+rVV10": {"on_each_member's_sign": {"agree": 2, "disagree": 0}, "on_each_pair's_order": {"agree": 1, "disagree": 0}, "mean_difference": 0.08, "mean_absolute_difference_as_percent_of_the_mean_size": 19.0, "mean_absolute_difference_in_changes_between_members_as_percent_of_their_mean_size": 83.3}, "rev-vdW-DF2 against r²SCAN+rVV10": {"on_each_member's_sign": {"agree": 2, "disagree": 0}, "on_each_pair's_order": {"agree": 1, "disagree": 0}, "mean_difference": -0.01, "mean_absolute_difference_as_percent_of_the_mean_size": 9.5, "mean_absolute_difference_in_changes_between_members_as_percent_of_their_mean_size": 66.7}, "RPBE against r²SCAN+rVV10": {"on_each_member's_sign": {"agree": 2, "disagree": 0}, "on_each_pair's_order": {"agree": 0, "disagree": 1}, "mean_difference": -0.01, "mean_absolute_difference_as_percent_of_the_mean_size": 26.2, "mean_absolute_difference_in_changes_between_members_as_percent_of_their_mean_size": 183.3}}}, {"quantity": "the largest rise on the whole way from the reactants to the products, any desorption included, in eV", "methods_and_checks": ["Plane-wave PAW DFT on slabs in the DFT code, with no zero-point terms. A learned potential proposed the structures, r²SCAN+rVV10 converged them, and any other method is a single point on those. This sort of step missed our check against measurements. Against 3 measured activation energies of hydrides' and HCl's sticking on Si(001) and Ge(001), with zero-point terms added and the lowest of our mechanisms for each, r²SCAN+rVV10 was off by 0.33 eV on average (98% of their mean size), and too low in each. On the same structures the error was 0.26 eV (77%) in HSE06-D3(BJ), 0.21 eV (62%) in rev-vdW-DF2, 0.19 eV (57%) in RPBE. An apparent activation energy of sticking is only a rough measure of the saddle's energy from the gas. RPBE has no dispersion term, so can put a state that dispersion binds, as it does a large adsorbed molecule, far too high. The methods' agreement is therefore also counted without it."], "members": [{"member": "Ge, at neighbouring atoms of two dimers in one row (bare Ge and bare Ge)", "r²SCAN+rVV10": 0.48, "HSE06-D3(BJ)": 0.61, "rev-vdW-DF2": 0.51, "RPBE": 0.61}, {"member": "Si, at neighbouring atoms of two dimers in one row (bare Si and bare Si)", "note": "Its own record lists a doubt.", "r²SCAN+rVV10": 0.36, "HSE06-D3(BJ)": 0.39, "rev-vdW-DF2": 0.31, "RPBE": 0.46}], "agreement": {"margin": 0.03, "all methods but RPBE": {"on_each_member's_sign": {"agree": 2, "disagree": 0}, "on_each_pair's_order": {"agree": 1, "disagree": 0}}, "all methods": {"on_each_member's_sign": {"agree": 2, "disagree": 0}, "on_each_pair's_order": {"agree": 1, "disagree": 0}}, "HSE06-D3(BJ) against r²SCAN+rVV10": {"on_each_member's_sign": {"agree": 2, "disagree": 0}, "on_each_pair's_order": {"agree": 1, "disagree": 0}, "mean_difference": 0.08, "mean_absolute_difference_as_percent_of_the_mean_size": 19.0, "mean_absolute_difference_in_changes_between_members_as_percent_of_their_mean_size": 83.3}, "rev-vdW-DF2 against r²SCAN+rVV10": {"on_each_member's_sign": {"agree": 2, "disagree": 0}, "on_each_pair's_order": {"agree": 1, "disagree": 0}, "mean_difference": -0.01, "mean_absolute_difference_as_percent_of_the_mean_size": 9.5, "mean_absolute_difference_in_changes_between_members_as_percent_of_their_mean_size": 66.7}, "RPBE against r²SCAN+rVV10": {"on_each_member's_sign": {"agree": 2, "disagree": 0}, "on_each_pair's_order": {"agree": 1, "disagree": 0}, "mean_difference": 0.115, "mean_absolute_difference_as_percent_of_the_mean_size": 27.4, "mean_absolute_difference_in_changes_between_members_as_percent_of_their_mean_size": 25.0}}}, {"quantity": "the saddle's energy from the gas, in eV", "methods_and_checks": ["Plane-wave PAW DFT on slabs in the DFT code, with no zero-point terms. A learned potential proposed the structures, r²SCAN+rVV10 converged them, and any other method is a single point on those. This sort of step missed our check against measurements. Against 3 measured activation energies of hydrides' and HCl's sticking on Si(001) and Ge(001), with zero-point terms added and the lowest of our mechanisms for each, r²SCAN+rVV10 was off by 0.33 eV on average (98% of their mean size), and too low in each. On the same structures the error was 0.26 eV (77%) in HSE06-D3(BJ), 0.21 eV (62%) in rev-vdW-DF2, 0.19 eV (57%) in RPBE. An apparent activation energy of sticking is only a rough measure of the saddle's energy from the gas. RPBE has no dispersion term, so can put a state that dispersion binds, as it does a large adsorbed molecule, far too high. The methods' agreement is therefore also counted without it."], "members": [{"member": "Ge, at neighbouring atoms of two dimers in one row (bare Ge and bare Ge)", "r²SCAN+rVV10": 0.09, "HSE06-D3(BJ)": 0.07, "rev-vdW-DF2": 0.18, "RPBE": 0.61}, {"member": "Si, at neighbouring atoms of two dimers in one row (bare Si and bare Si)", "note": "Its own record lists a doubt.", "r²SCAN+rVV10": -0.12, "HSE06-D3(BJ)": -0.21, "rev-vdW-DF2": -0.11, "RPBE": 0.45}], "agreement": {"margin": 0.03, "all methods but RPBE": {"on_each_member's_sign": {"agree": 2, "disagree": 0}, "on_each_pair's_order": {"agree": 1, "disagree": 0}}, "all methods": {"on_each_member's_sign": {"agree": 1, "disagree": 1}, "on_each_pair's_order": {"agree": 1, "disagree": 0}}, "HSE06-D3(BJ) against r²SCAN+rVV10": {"on_each_member's_sign": {"agree": 2, "disagree": 0}, "on_each_pair's_order": {"agree": 1, "disagree": 0}, "mean_difference": -0.055, "mean_absolute_difference_as_percent_of_the_mean_size": 52.4, "mean_absolute_difference_in_changes_between_members_as_percent_of_their_mean_size": 33.3}, "rev-vdW-DF2 against r²SCAN+rVV10": {"on_each_member's_sign": {"agree": 2, "disagree": 0}, "on_each_pair's_order": {"agree": 1, "disagree": 0}, "mean_difference": 0.05, "mean_absolute_difference_as_percent_of_the_mean_size": 47.6, "mean_absolute_difference_in_changes_between_members_as_percent_of_their_mean_size": 38.1}, "RPBE against r²SCAN+rVV10": {"on_each_member's_sign": {"agree": 1, "disagree": 1}, "on_each_pair's_order": {"agree": 1, "disagree": 0}, "mean_difference": 0.545, "mean_absolute_difference_as_percent_of_the_mean_size": 519.0, "mean_absolute_difference_in_changes_between_members_as_percent_of_their_mean_size": 23.8}}}, {"quantity": "the adsorption energy, in eV", "methods_and_checks": ["Plane-wave PAW DFT on slabs in the DFT code, with no zero-point terms. A learned potential proposed the structures, r²SCAN+rVV10 converged them, and any other method is a single point on those. This sort of step missed our check against measurements. Against 3 measured activation energies of hydrides' and HCl's sticking on Si(001) and Ge(001), with zero-point terms added and the lowest of our mechanisms for each, r²SCAN+rVV10 was off by 0.33 eV on average (98% of their mean size), and too low in each. On the same structures the error was 0.26 eV (77%) in HSE06-D3(BJ), 0.21 eV (62%) in rev-vdW-DF2, 0.19 eV (57%) in RPBE. An apparent activation energy of sticking is only a rough measure of the saddle's energy from the gas. RPBE has no dispersion term, so can put a state that dispersion binds, as it does a large adsorbed molecule, far too high. The methods' agreement is therefore also counted without it."], "members": [{"member": "Ge, at neighbouring atoms of two dimers in one row (bare Ge and bare Ge)", "r²SCAN+rVV10": -0.4, "HSE06-D3(BJ)": -0.54, "rev-vdW-DF2": -0.33, "RPBE": 0.26}, {"member": "Si, at neighbouring atoms of two dimers in one row (bare Si and bare Si)", "note": "Its own record lists a doubt.", "r²SCAN+rVV10": -0.48, "HSE06-D3(BJ)": -0.6, "rev-vdW-DF2": -0.42, "RPBE": -0.02}], "agreement": {"margin": 0.03, "all methods but RPBE": {"on_each_member's_sign": {"agree": 2, "disagree": 0}, "on_each_pair's_order": {"agree": 1, "disagree": 0}}, "all methods": {"on_each_member's_sign": {"agree": 0, "disagree": 1, "too_close_to_tell": 1}, "on_each_pair's_order": {"agree": 1, "disagree": 0}}, "HSE06-D3(BJ) against r²SCAN+rVV10": {"on_each_member's_sign": {"agree": 2, "disagree": 0}, "on_each_pair's_order": {"agree": 1, "disagree": 0}, "mean_difference": -0.13, "mean_absolute_difference_as_percent_of_the_mean_size": 29.5, "mean_absolute_difference_in_changes_between_members_as_percent_of_their_mean_size": 25.0}, "rev-vdW-DF2 against r²SCAN+rVV10": {"on_each_member's_sign": {"agree": 2, "disagree": 0}, "on_each_pair's_order": {"agree": 1, "disagree": 0}, "mean_difference": 0.065, "mean_absolute_difference_as_percent_of_the_mean_size": 14.8, "mean_absolute_difference_in_changes_between_members_as_percent_of_their_mean_size": 12.5}, "RPBE against r²SCAN+rVV10": {"on_each_member's_sign": {"agree": 0, "disagree": 1, "too_close_to_tell": 1}, "on_each_pair's_order": {"agree": 1, "disagree": 0}, "mean_difference": 0.56, "mean_absolute_difference_as_percent_of_the_mean_size": 127.3, "mean_absolute_difference_in_changes_between_members_as_percent_of_their_mean_size": 250.0}}}, {"quantity": "the reaction energy, in eV", "methods_and_checks": ["Plane-wave PAW DFT on slabs in the DFT code, with no zero-point terms. A learned potential proposed the structures, r²SCAN+rVV10 converged them, and any other method is a single point on those. This sort of step missed our check against measurements. Against 3 measured activation energies of hydrides' and HCl's sticking on Si(001) and Ge(001), with zero-point terms added and the lowest of our mechanisms for each, r²SCAN+rVV10 was off by 0.33 eV on average (98% of their mean size), and too low in each. On the same structures the error was 0.26 eV (77%) in HSE06-D3(BJ), 0.21 eV (62%) in rev-vdW-DF2, 0.19 eV (57%) in RPBE. An apparent activation energy of sticking is only a rough measure of the saddle's energy from the gas. RPBE has no dispersion term, so can put a state that dispersion binds, as it does a large adsorbed molecule, far too high. The methods' agreement is therefore also counted without it."], "members": [{"member": "Ge, at neighbouring atoms of two dimers in one row (bare Ge and bare Ge)", "r²SCAN+rVV10": -1.44, "HSE06-D3(BJ)": -1.5, "rev-vdW-DF2": -1.09, "RPBE": -0.58}, {"member": "Si, at neighbouring atoms of two dimers in one row (bare Si and bare Si)", "note": "Its own record lists a doubt.", "r²SCAN+rVV10": -2.28, "HSE06-D3(BJ)": -2.32, "rev-vdW-DF2": -1.87, "RPBE": -1.34}], "agreement": {"margin": 0.03, "all methods but RPBE": {"on_each_member's_sign": {"agree": 2, "disagree": 0}, "on_each_pair's_order": {"agree": 1, "disagree": 0}}, "all methods": {"on_each_member's_sign": {"agree": 2, "disagree": 0}, "on_each_pair's_order": {"agree": 1, "disagree": 0}}, "HSE06-D3(BJ) against r²SCAN+rVV10": {"on_each_member's_sign": {"agree": 2, "disagree": 0}, "on_each_pair's_order": {"agree": 1, "disagree": 0}, "mean_difference": -0.05, "mean_absolute_difference_as_percent_of_the_mean_size": 2.7, "mean_absolute_difference_in_changes_between_members_as_percent_of_their_mean_size": 2.4}, "rev-vdW-DF2 against r²SCAN+rVV10": {"on_each_member's_sign": {"agree": 2, "disagree": 0}, "on_each_pair's_order": {"agree": 1, "disagree": 0}, "mean_difference": 0.38, "mean_absolute_difference_as_percent_of_the_mean_size": 20.4, "mean_absolute_difference_in_changes_between_members_as_percent_of_their_mean_size": 7.1}, "RPBE against r²SCAN+rVV10": {"on_each_member's_sign": {"agree": 2, "disagree": 0}, "on_each_pair's_order": {"agree": 1, "disagree": 0}, "mean_difference": 0.9, "mean_absolute_difference_as_percent_of_the_mean_size": 48.4, "mean_absolute_difference_in_changes_between_members_as_percent_of_their_mean_size": 9.5}}}]}